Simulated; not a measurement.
{"formula": "GdBrCl2", "space_group": "C2/m", "property": "magnetic ordering temperature, exchange couplings and magnons", "method": {"name": "r²SCAN+rVV10 fit to collinear orders' energies, with a classical Monte Carlo", "program": "The DFT code and UppASD 6.0.2", "known_error": "Our tests had too few crystals with such spins to give its error."}, "notes": ["The couplings are from the energies of collinear orders, with the relaxed crystal held. 16 runs were made, in cells of up to 16 atoms. The k-meshes have 18 to 36 points.", "The magnons are from linear spin-wave theory without anisotropy.", "The Curie–Weiss temperature is much rougher than an ordering temperature, and can have the wrong sign where couplings compete.", "A coupling's neighbours are the number of such pairs that an atom of its first site has, on average.", "With the same couplings, quantum spins S would have mean-field and Curie–Weiss temperatures (S + 1)/S times as large as these classical ones.", "The model leaves out the spins' dipolar energy, which matters where they order at a few kelvin.", "The remaining notes are on the crystal's structure and ground state.", "The gap of a halide in r²SCAN+rVV10 is typically 25 to 35% too narrow, by our tests.", "r²SCAN+rVV10 can choose the wrong magnetic order, or give one to a crystal that really has none."], "caution": "Some of these results are doubtful; see the notes after them.", "structure": {"cell": {"a": 6.923, "b": 12.408, "c": 6.402, "beta": 109.93}, "sites": [["Gd", "4g", 0, 0.1672, 0], ["Br", "4i", 0.2332, 0, 0.2689], ["Cl", "8j", 0.244, 0.1829, 0.7554]], "relaxed_in": "r²SCAN+rVV10", "starting_structure": "a calculated one from the Open Quantum Materials Database"}, "values": {"neel_temperature_K": 3.1, "mean_field_temperature_K": 7.6, "curie_weiss_temperature_K": -7.8, "model_keeps_the_order": true, "magnon_bandwidth_meV": 0.56, "fastest_magnon_speed_km_per_s": 0.25, "slowest_magnon_speed_km_per_s": 0.03, "mean_spins_with_what_they_induce_μB": {"Gd": 7.0}, "chief_couplings": [{"pair": "Gd–Gd", "distance_Å": 4.03, "neighbours": 2, "spins": "opposed", "J_meV": -0.7}, {"pair": "Gd–Gd", "distance_Å": 4.15, "neighbours": 1, "spins": "opposed", "J_meV": -0.57}, {"pair": "Gd–Gd", "distance_Å": 6.4, "neighbours": 2, "spins": "parallel", "J_meV": -0.01}, {"pair": "Gd–Gd", "distance_Å": 6.49, "neighbours": 2, "spins": "opposed", "J_meV": 0.0}, {"pair": "Gd–Gd", "distance_Å": 7.1, "neighbours": 4, "spins": "parallel", "J_meV": 0.0}, {"pair": "Gd–Gd", "distance_Å": 7.63, "neighbours": 2, "spins": "opposed", "J_meV": -0.01}]}, "ground_state": {"method": "r²SCAN+rVV10", "program": "dft", "energy_above_hull_meV_per_atom": 52, "magnetic_order": "antiferromagnetic"}, "notes_on_the_results": {"notes": ["They are fitted to E = −Σ J e·e over pairs of unit vectors, so a positive J favours parallel spins. There are 7 couplings, out to 7.6 Å, which take in those of longer bonds. Of the couplings, 1 is too small to tell from none, and taken as none. The fit misses the energies by 0.00 meV per spin, where those energies span 2.0 meV per spin.", "All of one atom's couplings add up to: Gd +1.97 meV. In such a sum each counts as positive where it favours this order. In the model, parallel spins lie 2.0 meV per spin above this order, with the structure held.", "In the model this order is stable against every small turn, so no spiral, canting or other order lies lower.", "In one direction its order has next to no stiffness, since its layers or chains are hardly coupled or since couplings cancel, and a lone layer or chain of such spins never quite orders. So the Monte Carlo's figure is only an estimate: the temperature at which the order spreads across the finite sample that was simulated, or across one of its layers. Whether and where the real crystal orders would depend on its anisotropy and on quantum fluctuations, which are left out.", "The remaining notes are on the crystal's structure and ground state.", "Another structure of this formula, one built by analogy with a form of PrBrCl₂, in space group Pm, lies 41 meV per atom below the crystal."]}, "run_times": {"this_property": ["r²SCAN+rVV10 single point, 5 runs (spin-polarised): from 19 s (8 atoms, 36 k-points) to 28 s (16 atoms, 18 k-points) on 4 vCPUs (Intel Xeon), summing to 2.0 min.", "r²SCAN+rVV10 single point, 11 runs (16 atoms, spin-polarised): from 5 s to 18 s (both of those: 24 k-points) on 16 vCPUs, summing to 1.9 min.", "UppASD, classical Heisenberg Monte Carlo temperature scan with the model's ground state and spin waves (2 spins and 13 couplings per cell, supercells of some thousands of spins): 22 s on 16 vCPUs (Intel Xeon).", "Together these used 44 vCPU-minutes."]}}